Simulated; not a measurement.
{"formula": "MgNiF4", "space_group": "Cmmm", "property": "magnetic ordering temperature, exchange couplings and magnons", "method": {"name": "r²SCAN+U (U = 2.4 eV on Ni) fit to collinear orders' energies, with a classical Monte Carlo", "program": "The DFT code and UppASD 6.0.2", "known_error": "On oxides and fluorides with a U it was mostly too low, and came within a quarter of the measured ordering temperature for 7 of 9 in our first test but only 1 of 11 in a second, where it gave 0.1 to 2 times the measured one, and it was far too high for a ferromagnetic iodide."}, "notes": ["These values belong to the calculated collinear order, which may well not be the real one, and another order would have others.", "The couplings are from the energies of collinear orders, with the relaxed crystal held. 20 runs were made, in cells of up to 24 atoms. The k-meshes have 32 to 72 points.", "The model leaves out anisotropy, which can hold a collinear order against a small gain.", "The Curie–Weiss temperature is much rougher than an ordering temperature, and can have the wrong sign where couplings compete.", "A coupling's neighbours are the number of such pairs that an atom of its first site has, on average.", "With the same couplings, quantum spins S would have mean-field and Curie–Weiss temperatures (S + 1)/S times as large as these classical ones.", "With a U the couplings and magnons may still be too strong. Classical spins order too low, which can hide that in the temperature.", "The remaining notes are on the crystal's structure and ground state.", "In our tests on five chlorides and bromides, the gap in r²SCAN with a U was up to 1.5 eV too narrow. We have tested no fluoride, whose gap may be several eV too narrow.", "r²SCAN+U can choose the wrong magnetic order, or give one to a crystal that really has none."], "caution": "Some of these results are doubtful; see the notes after them.", "values": {"neel_temperature_K": null, "mean_field_temperature_K": 5.6, "curie_weiss_temperature_K": -0.16, "model_keeps_the_order": false, "magnon_bandwidth_meV": null, "mean_spins_with_what_they_induce_μB": {"Ni": 2.0}, "chief_couplings": [{"pair": "Ni–Ni", "distance_Å": 3.06, "neighbours": 2, "spins": "parallel", "J_meV": 0.5}, {"pair": "Ni–Ni", "distance_Å": 4.64, "neighbours": 4, "spins": "half opposed", "J_meV": 0.0}, {"pair": "Ni–Ni", "distance_Å": 5.56, "neighbours": 8, "spins": "half opposed", "J_meV": -0.04}, {"pair": "Ni–Ni", "distance_Å": 6.13, "neighbours": 2, "spins": "parallel", "J_meV": -0.06}, {"pair": "Ni–Ni", "distance_Å": 6.55, "neighbours": 2, "spins": "opposed", "J_meV": -0.29}, {"pair": "Ni–Ni", "distance_Å": 6.58, "neighbours": 2, "spins": "opposed", "J_meV": 0.0}, {"pair": "Ni–Ni", "distance_Å": 7.23, "neighbours": 4, "spins": "opposed", "J_meV": 0.0}]}, "structure": {"cell": {"a": 6.551, "b": 6.583, "c": 3.063}, "sites": [["Mg", "2a", 0, 0, 0], ["Ni", "2c", 0.5, 0, 0.5], ["F", "4h", 0.1947, 0, 0.5], ["F", "4i", 0, 0.301, 0]], "relaxed_in": "r²SCAN+U (U = 2.4 eV on Ni)", "starting_structure": "a calculated one from the Open Quantum Materials Database"}, "ground_state": {"method": "r²SCAN+U", "program": "dft", "energy_above_hull_meV_per_atom": 2, "magnetic_order": "antiferromagnetic"}, "notes_on_the_results": {"notes": ["They are fitted to E = −Σ J e·e over pairs of unit vectors, so a positive J favours parallel spins. There are 7 couplings, out to 7.2 Å, which take in those of longer bonds. The fit misses the energies by 0.00 meV per spin, where those energies span 1.7 meV per spin.", "All of one atom's couplings add up to: Ni +1.45 meV. In such a sum each counts as positive where it favours this order. In the model, parallel spins lie 0.75 meV per spin above this order, with the structure held.", "Cooled in UppASD, the model ends in a spiral or canted state, under 0.01 meV per spin below this order. That gain is 0.7% of the cooled state's energy. In that state the Ni–Ni pairs at 5.56 Å that are parallel in this order have a mean cosine of +0.17, and the Ni–Ni pairs at 5.56 Å that are opposed in this order have a mean cosine of −0.50.", "In a classical Monte Carlo (UppASD) the cooled state orders at 2.3 K, against 5.6 K in mean field. Since that state isn't the collinear order that was calculated, only the mean-field figure, which is nearly the same for both, is given as a value. In one direction the order has next to no stiffness, so the Monte Carlo's figure depends much on the shape of the sample that was simulated, and isn't given as a value."]}, "run_times": {"this_property": ["r²SCAN+U single point, 20 runs (spin-polarised): from 7 s (12 atoms, 72 k-points) to 15 s (24 atoms, 32 k-points) on 4 vCPUs (AMD EPYC), summing to 3.7 min.", "UppASD, classical Heisenberg Monte Carlo temperature scan with the model's ground state and spin waves (2 spins and 24 couplings per cell, supercells of some thousands of spins): 25 s on 16 vCPUs (AMD EPYC).", "Together these used 21 vCPU-minutes."]}}